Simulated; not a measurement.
{"formula": "LaY3O6", "space_group": "C2", "property": "second-order optical susceptibility", "method": {"name": "r²SCAN perturbation theory to third order, for the electrons at low frequency with the ions held", "program": "The DFT code, with our own scripts for the figures over directions", "known_error": "In our tests on 17 crystals with gaps over 1.5 eV in r²SCAN, a main entry was typically 15% from the one measured with infrared light and at worst 3 times it, in NaNO₂, and small entries were far rougher."}, "notes": ["The response has local fields but no excitons, and keeps r²SCAN's own gap, which is about 4.2 eV on its k-mesh, though a mesh can miss the band edges.", "d is half of χ⁽²⁾, in Voigt's notation with x along a, y along b and z normal to both. Symmetry, and Kleinman's at low frequency, gives the entries that aren't listed, and all change sign in the inverted crystal.", "A powder's d is Kurtz and Perry's root mean square over orientations, which ignores phase matching. The largest d is a size, without its sign.", "Miller's ratio is the powder's d over the cube of the mean linear susceptibility.", "The remaining notes are on the crystal's structure and ground state.", "The gap in r²SCAN is typically 20 to 30% too narrow, by our tests."], "structure": {"cell": {"a": 15.293, "b": 10.789, "c": 10.785, "beta": 134.85}, "sites": [["La", "2a", 0, 0, 0], ["La", "2a", 0, 0.4939, 0], ["La", "4c", 0.03, 0.7764, 0.2831], ["Y", "2b", 0, 0.0609, 0.5], ["Y", "2b", 0, 0.5543, 0.5], ["Y", "4c", 0.0344, 0.2758, 0.7812], ["Y", "4c", 0.2415, 0.2789, 0.7386], ["Y", "4c", 0.2485, 0.5261, 0.9667], ["Y", "4c", 0.2487, 0.0262, 0.5339], ["Y", "4c", 0.2497, 0.2742, 0.249], ["O", "4c", 0.1056, 0.4049, 0.7045], ["O", "4c", 0.114, 0.1517, 0.0087], ["O", "4c", 0.1152, 0.1755, 0.4747], ["O", "4c", 0.1156, 0.9096, 0.5266], ["O", "4c", 0.1232, 0.3699, 0.2684], ["O", "4c", 0.1227, 0.6482, 0.2189], ["O", "4c", 0.123, 0.6698, 0.7568], ["O", "4c", 0.1317, 0.8761, 0.993], ["O", "4c", 0.1519, 0.1361, 0.7811], ["O", "4c", 0.1534, 0.6302, 0.5256], ["O", "4c", 0.1565, 0.4112, 0.0219], ["O", "4c", 0.1591, 0.9171, 0.2917]], "relaxed_in": "r²SCAN", "starting_structure": "a guess, made by putting other elements into another crystal's structure, and relaxing or resizing it with learned potentials"}, "values": {"powder_d_pm_per_V": 0.36, "largest_d_with_pump_and_harmonic_polarised_alike_pm_per_V": 0.62, "light_polarised_for_that_d": "at θ = 89° from z and φ = 147° from x", "d_pm_per_V": {"d16": -0.56, "d22": 0.16, "d23": 0.16, "d14": 0.01}, "refractive_indices_for_light_polarised": {"at θ = 33° from z and φ = 180° from x": 1.955, "at θ = 57° from z and φ = 0° from x": 1.959, "along b": 1.96}, "miller_ratio_pm_per_V": 0.016}, "ground_state": {"method": "r²SCAN", "program": "dft", "energy_above_hull_meV_per_atom": 22, "magnetic_order": "none"}, "run_times": {"this_property": ["r²SCAN DFPT Raman tensors and χ⁽²⁾ with their ground state (40 atoms, 2×2×2 k-mesh, further k-points of its own for the field's response): 4.1 min on 16 vCPUs (AMD EPYC)."]}}